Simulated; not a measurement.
{"formula": "Sr6MgZn5", "space_group": "Cmmm", "property": "optical response and colour of a metal", "method": {"name": "r²SCAN", "program": "dft", "known_error": "In our tests on 21 metals, its reflectance near 633 nm missed the measured one by 4 percentage points in the median, but by 19 to 28 in copper, TiN and AuAl₂, and in an earlier test by 38 in VN."}, "notes": ["The spectrum is that of independent particles, without local fields or spin–orbit coupling. The free electrons' damping isn't calculated, but taken as 0.1 eV. The transitions between bands are smeared by 0.1 eV, and their lifetimes, which would smooth peaks and dips, are left out.", "A reflectance is a flat surface's at normal incidence, and the colour is that of its mirror reflection in daylight. They and ε are means over polarisations. The film is free-standing and has that mean ε, and the sunlight is AM1.5G. The sphere is far smaller than the wavelength, and a value for a range is a mean over photon energy. The dip is the lowest clear local minimum from 390 to 750 nm, and its place is only rough.", "The lowest plasmon is taken as the first energy at which ε₁ rises through zero with an ε₂ under 2, or under 5 if that zero is sharp. The strongest peak of energy loss can lie far higher. Over 8 eV ε₁ often grazes zero, so the plasmon can be many eV wide, and another zero could have counted. Its energy hasn't been tested against measurement."], "values": {"unscreened_plasma_energy_of_free_electrons_eV": 4.11, "polarisation_of_plasmon_and_onset": "none, as they are those of the mean ε", "lowest_plasmon_eV": 9.26, "interband_onset_eV": null, "reflectance_percent": {"450 nm": 61, "550 nm": 60, "633 nm": 58, "650 nm": 58}, "permittivity_at_633_nm": {"ε1": -6.2, "ε2": 12}, "dip_in_reflectance": {"wavelength_nm": 690, "reflectance_percent": 57}, "interband_ε2": {"0.5 eV": 73, "0.75 eV": 44, "1 eV": 17, "1.25 eV": 9.4, "1.5 eV": 9.4, "2 eV": 11, "3 eV": 4.0, "5 eV": 3.5}, "plasmonic_quality_−ε1/ε2_at_633_nm": 0.54, "colour_CIELAB": {"L*": 82, "a*": -2, "b*": -1, "C*": 2}, "sunlight_absorbed_by_an_opaque_piece_percent": 32, "daylight_through_a_10_nm_film_percent": 38, "width_of_hyperbolic_range_eV": 0.0, "absorption_of_a_small_sphere_in_water_um2_per_um3": {"400 to 700 nm": 37, "700 to 1350 nm": 7.9}, "mean_interband_ε2_from_800_to_2500_nm": 27}, "structure": {"cell": {"a": 5.544, "b": 16.673, "c": 7.902}, "sites": [["Sr", "4k", 0, 0, 0.2634], ["Sr", "8n", 0, 0.3288, 0.2543], ["Mg", "2b", 0.5, 0, 0], ["Zn", "2c", 0.5, 0, 0.5], ["Zn", "4i", 0, 0.1556, 0], ["Zn", "4j", 0, 0.1667, 0.5]], "relaxed_in": "r²SCAN", "starting_structure": "a calculated one from the Alexandria database"}, "ground_state": {"method": "r²SCAN", "program": "dft", "energy_above_hull_meV_per_atom": 49, "magnetic_order": "none"}, "notes_on_the_results": {"notes": ["With the transitions between bands, the lowest plasmon lies at 9.26 eV, where the mean ε₁ rises through zero and ε₂, with the free electrons' part, is 0.46.", "Up to 8 eV, the mean ε₂ of the transitions between bands has local peaks of 12 at 1.9 eV and 1.8 at 7.3 eV. It is already over 1 at 0.3 eV, the lowest energy that is looked at, so no onset is given. A clear window, in which it stays under 1 just above the plasmon, is looked for only where the plasmon lies under 5 eV.", "The absorption of a small sphere of it in water has no strong, clear peak between 0.5 and 5 eV, but rises to 139 μm² per μm³ by 5 eV. The sphere's plasmon needs ε₁ near −3.5 and a small ε₂."]}, "run_times": {"this_property": ["r²SCAN single point with independent-particle optics (12 atoms, 160 k-points, 80-point k-mesh for the optics, 195 bands, k·p interpolation between the k-points): 2.3 min on 4 vCPUs (AMD EPYC)."]}}